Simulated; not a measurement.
{"formula": "La2Co2Al", "space_group": "Cmmm", "property": "electric field gradients and quadrupole couplings", "method": {"name": "r²SCAN", "program": "dft", "known_error": "In our tests on 74 crystals, none a known magnet or with a U, 83 quadrupole couplings lay typically 10% from the measured ones, but small ones can be far off, and in four salts with nearly degenerate d orbitals Fe's Mössbauer splittings were mostly 1.6 to 3 times too large."}, "notes": ["The gradients are for atoms at rest. Vzz is the tensor's principal value of largest size. A coupling is the size of eQVzz/h, for the isotope's tabulated quadrupole moment Q (Stone, IAEA, INDC(NDS)-0833, 2021).", "The gradients are those of the magnetic state, whose order, uneven filling of the orbitals or slight distortion can give a site a gradient or an asymmetry that the structure's symmetry forbids. Where it makes a site's atoms differ, the largest is given. An NQR line leaves out the hyperfine field of that order, which would split it.", "The remaining notes are on the crystal's structure and ground state.", "r²SCAN puts the magnetic metals Cr, Fe and Co too low in energy beside many of their compounds, so one that has been made can seem unstable, most of all where that element is among its competing phases.", "r²SCAN can give a metal moments that are too large, or that the real one lacks, and can choose the wrong order."], "caution": "Some of these results are doubtful; see the notes after them.", "values": {"sites": {"La": {"Vzz_1e21_V_per_m2": 13.0, "asymmetry": 0.71, "isotope": "139La", "quadrupole_coupling_size_MHz": 64.9, "highest_NQR_line_MHz": 13.2}, "Co": {"Vzz_1e21_V_per_m2": -3.46, "asymmetry": 0.38, "isotope": "59Co", "quadrupole_coupling_size_MHz": 35.2, "highest_NQR_line_MHz": 7.43}, "Al": {"Vzz_1e21_V_per_m2": -1.43, "asymmetry": 0.82, "Vzz_axis": "along b (towards a neighbouring Co)", "isotope": "27Al", "quadrupole_coupling_size_MHz": 5.06, "highest_NQR_line_MHz": 1.38}}}, "structure": {"cell": {"a": 3.917, "b": 13.537, "c": 4.244}, "sites": [["La", "4i", 0, 0.1275, 0], ["Co", "4j", 0, 0.2918, 0.5], ["Al", "2c", 0.5, 0, 0.5]], "relaxed_in": "r²SCAN", "starting_structure": "a guess, made by putting other elements into a known structure and scaling its cell"}, "ground_state": {"method": "r²SCAN", "program": "dft", "energy_above_hull_meV_per_atom": 119, "magnetic_order": "antiferromagnetic"}, "notes_on_the_results": {"notes": ["By Löwdin's projections, Al's p orbital along the axis of Vzz holds 0.82 electrons, and the two across it 0.70 each on average. These counts move charge from anions to cations, so they compare only between sites with like neighbours, and to about 0.03 electron. In our tests an imbalance of under 0.2 electron followed the gradient poorly.", "At La and Co, a coarser mesh of k-points may change the gradient by up to a quarter, or by 0.04 × 10²¹ V/m² where it is small.", "Where the asymmetry is near 1, Vzz's sign and axis say little."]}, "run_times": {"this_property": ["r²SCAN single point with electric field gradients, 2 runs (10 atoms, spin-polarised): 39 s (864 k-points) and 57 s (1,764 k-points) on 16 vCPUs (AMD EPYC).", "r²SCAN single point (10 atoms, 432 k-points, spin-polarised): 23 s on 16 vCPUs (AMD EPYC).", "Together these used 32 vCPU-minutes."]}}